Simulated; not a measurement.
{"formula": "Na2Mg2FeH8", "space_group": "Pbam", "property": "Seebeck coefficient against doping and temperature", "of": {"carriers": "electrons"}, "method": {"name": "Boltzmann equation at a constant relaxation time, on r²SCAN's bands with spin–orbit coupling", "program": "The DFT code and BoltzTraP2 26.3.1", "known_error": "In our only tests with gaps over 1 eV in r²SCAN, on three oxides and TiCoSb, whose gaps reach 2.2 eV, it fell short of all 14 measured coefficients, typically by a third. Our checks add no k-points between the lines that a note describes, so a value can occasionally be off by several times what they show, above all where many bands cross near an edge, as in a supercell."}, "notes": ["Each mass is that of one parabolic band with as many electrons and the same conductivity or Seebeck coefficient.", "The values without an axis are for grains of all orientations side by side.", "While one sign of carrier conducts, the coefficient depends on how the relaxation time changes with energy, and not on its length. The second set of values has scattering in proportion to the density of states, which in doped crystals missed measurements by more, nearly always falling short, and sometimes had the wrong sign.", "Doping only moves the Fermi level in the static crystal's bands, which is crude at 10²¹ per cm³. Phonon drag and polarons are left out, and whether the crystal can be so doped or so heated isn't calculated.", "The remaining notes are on the crystal's structure and ground state.", "The gap in r²SCAN is typically 20 to 30% too narrow, by our tests."], "caution": "Some of these results are doubtful; see the notes after them.", "structure": {"cell": {"a": 5.243, "b": 10.894, "c": 4.435}, "sites": [["Na", "4g", 0.0007, 0.3598, 0], ["Mg", "4h", 0.0371, 0.129, 0.5], ["Fe", "2a", 0, 0, 0], ["H", "4g", 0.0336, 0.1454, 0], ["H", "4h", 0.1449, 0.7191, 0.5], ["H", "8i", 0.216, 0.9882, 0.2436]], "relaxed_in": "r²SCAN", "starting_structure": "a calculated one from the Materials Cloud three-dimensional crystals database, as copied in the data set Massive Atomic Diversity"}, "values": {"net_doping_per_cm3": [1e+18, 1e+19, 1e+20, 1e+21], "seebeck_coefficient_microvolt_per_K": {"300 K": [-596, -398, -205, -56], "600 K": [-674, -476, -280, -106], "900 K": [-723, -525, -328, -145]}, "seebeck_coefficient_with_scattering_by_density_of_states_microvolt_per_K": {"300 K": [-569, -372, -186, -36], "600 K": [-645, -447, -251, -70], "900 K": [-684, -486, -288, -99]}, "seebeck_coefficient_by_axis_microvolt_per_K": {"a": {"300 K": [-600, -402, -208, -58], "600 K": [-677, -478, -282, -104], "900 K": [-722, -524, -326, -140]}, "b": {"300 K": [-553, -356, -169, -104], "600 K": [-701, -504, -317, -189], "900 K": [-799, -601, -407, -225]}, "c": {"300 K": [-597, -399, -205, -52], "600 K": [-671, -472, -276, -100], "900 K": [-717, -519, -322, -138]}}, "conductivity_over_relaxation_time_1e18_per_ohm_m_s": {"300 K": [0.027, 0.26, 2.6, 25], "600 K": [0.026, 0.26, 2.5, 25], "900 K": [0.025, 0.25, 2.5, 24]}, "conductivity_over_relaxation_time_by_axis_1e18_per_ohm_m_s": {"a": {"300 K": [0.031, 0.31, 3.1, 32], "600 K": [0.031, 0.31, 3.1, 31], "900 K": [0.03, 0.3, 3.0, 29]}, "b": {"300 K": [0.0035, 0.035, 0.29, 2.7], "600 K": [0.003, 0.03, 0.29, 3.9], "900 K": [0.0037, 0.037, 0.38, 5.1]}, "c": {"300 K": [0.045, 0.45, 4.4, 41], "600 K": [0.043, 0.43, 4.2, 40], "900 K": [0.041, 0.41, 4.0, 38]}}, "fermi_level_above_the_conduction_band_bottom_eV": {"300 K": [-0.12, -0.06, 0.01, 0.17], "600 K": [-0.29, -0.17, -0.04, 0.16], "900 K": [-0.47, -0.29, -0.11, 0.13]}, "conductivity_mass_in_electron_masses": {"300 K": [1.1, 1.1, 1.1, 1.1], "600 K": [1.1, 1.1, 1.1, 1.1], "900 K": [1.1, 1.1, 1.1, 1.2]}, "seebeck_mass_in_electron_masses": {"300 K": [2.2, 2.2, 2.2, 1.9], "600 K": [2.0, 2.0, 2.0, 1.9], "900 K": [2.0, 2.0, 2.0, 1.9]}, "highest_power_factor_over_relaxation_time_1e10_W_per_m_K2_s": {"300 K": 12, "600 K": 29, "900 K": 50}, "doping_at_that_power_factor_per_cm3": {"300 K": 2e+20, "600 K": 6e+20, "900 K": 1e+21}, "seebeck_coefficient_at_that_power_factor_microvolt_per_K": {"300 K": -159, "600 K": -140, "900 K": -145}, "gap_of_these_bands_eV": 2.35}, "ground_state": {"method": "r²SCAN", "program": "dft", "energy_above_hull_meV_per_atom": 0, "magnetic_order": "none"}, "notes_on_the_results": {"notes": ["The bands have a gap of 2.35 eV, against a gap of 2.36 eV without spin–orbit coupling.", "Within 0.3 eV of their bottom, the conduction bands have minima at the zone-boundary point k = (0.5, 0.5, 0.5) (one valley, shared by 2 bands), at Γ (one valley, 0.11 eV higher) and at the zone-boundary point k = (0, 0, 0.5) (one valley, 0.23 eV higher). Here k is in the reciprocal axes of the conventional cell. Valleys with a barrier of under 15 meV between them count as one. Where two bands cross, the interpolation can make the crossing look like a valley.", "The sums count the calculated bands' states within 1.2 eV of the band edges, with BoltzTraP2's limit on the Fermi function's argument (fd._FD_XMAX) set to 60. For the second set, our script finds the mean squared velocity at each energy in bins of 0.005 meV, on up to eight randomly shifted k-meshes.", "BoltzTraP2 interpolated the bands from 379 k-points that symmetry leaves distinct, and misses further points near the edges by about 1 meV. The crystal's lattice planes lie up to 10.9 Å apart, so each k-point near a band edge was put on a line of 12 across the zone, at right angles to those planes. As a check, the sums were repeated with lines of half as many, and with a Fourier series that is smoother from one line to the next, each time with other random shifts. That changes the given tables of Seebeck coefficients and conductivities by 4% or less, with a coefficient's size taken as at least 86 μV/K and at most 500.", "The highest power factor is sought among the dopings of 10¹⁷ to 10²¹ per cm³ that give the coefficient the carriers' own sign, and leave the Fermi level within 0.5 eV of the gap. At 900 K it is still rising at one of those limits."]}, "run_times": {"this_property": ["r²SCAN+SOC single point with band energies, 3 runs (26 atoms, 48 k-points): from 20 s (bands at 52 k-points) to 35 s (bands at 114 k-points) on 16 vCPUs (Intel Xeon), summing to 78 s.", "r²SCAN+SOC single point with band energies (26 atoms, 48 k-points, bands at 215 k-points): 60 s on 16 vCPUs (Intel Xeon).", "BoltzTraP2, band interpolation and Boltzmann transport, 3 runs (26 atoms, 10 bands): from 12 s (379 irreducible k-points) to 15 s (247 irreducible k-points) on 4 vCPUs (AMD EPYC), summing to 42 s.", "BoltzTraP2, band interpolation and search for valleys (26 atoms, 10 bands, 170 irreducible k-points): 3 s on 4 vCPUs (AMD EPYC).", "Together these used 40 vCPU-minutes."]}}